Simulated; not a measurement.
{"formula": "C11H8Br2", "space_group": "P2_1", "property": "spin–orbit splittings at the band edges", "method": {"name": "r²SCAN with spin–orbit coupling", "program": "dft", "known_error": "In our tests on 11 semiconductors with no atom heavier than tellurium, r²SCAN's split-off energies were typically 5% under the measured ones (in Carrier and Wei, arXiv:cond-mat/0403409), while its gaps are usually too narrow, and its spin splittings have had only one test against measurement (Sakano et al., arXiv:1205.3005)."}, "notes": ["The bands, and so the gap, were made self-consistent with spin–orbit coupling, with no atom moved.", "Coordinates of k are in the reciprocal axes of the conventional cell.", "The remaining notes are on the crystal's structure and ground state.", "In a crystal of molecules, the gap in r²SCAN+rVV10 was typically 35 to 45% narrower than by G₀W₀ in our tests."], "values": {"r²SCAN_gap_without_the_coupling_eV": 2.39, "r²SCAN_gap_with_the_coupling_eV": 2.38, "valence_top_at": "near k = (0.46, 0, 0.25)", "conduction_bottom_at": "Γ", "valence_spin_splitting_meV": 19, "conduction_spin_splitting_meV": 0, "conduction_spin_splitting_coefficient_α_eV_Å": "under 0.05"}, "structure": {"cell": {"a": 4.229, "b": 15.397, "c": 7.763, "beta": 100.48}, "sites": [["C", "2a", 0.0138, 0, 0.2217], ["C", "2a", 0.0377, 0.5518, 0.6399], ["C", "2a", 0.0698, 0.1368, 0.3687], ["C", "2a", 0.1069, 0.8847, 0.939], ["C", "2a", 0.1707, 0.0319, 0.0904], ["C", "2a", 0.2239, 0.1714, 0.2407], ["C", "2a", 0.2298, 0.9751, 0.9477], ["C", "2a", 0.2723, 0.1188, 0.1031], ["C", "2a", 0.3921, 0.0018, 0.8209], ["C", "2a", 0.4597, 0.9477, 0.6868], ["C", "2a", 0.477, 0.4012, 0.4279], ["H", "2a", 0.0697, 0.4335, 0.7812], ["H", "2a", 0.1296, 0.3778, 0.0271], ["H", "2a", 0.1151, 0.8541, 0.8141], ["H", "2a", 0.1599, 0.5258, 0.5402], ["H", "2a", 0.3094, 0.2379, 0.2488], ["H", "2a", 0.3958, 0.147, 0.0061], ["H", "2a", 0.4259, 0.3608, 0.5309], ["H", "2a", 0.4811, 0.0679, 0.8201], ["Br", "2a", 0.0035, 0.7065, 0.4399], ["Br", "2a", 0.3806, 0.8074, 0.1133]], "relaxed_in": "r²SCAN+rVV10", "starting_structure": "a measured one from the Crystallography Open Database"}, "ground_state": {"method": "r²SCAN+rVV10", "program": "dft", "energy_above_hull_meV_per_atom": 268, "magnetic_order": "none"}, "notes_on_the_results": {"notes": ["Without the coupling, neither edge is a threefold level that lies clear of the other bands, so no split-off energy is given.", "Spins at the valence edge: the band's two branches lie 19 meV apart, with their spins roughly along [1 0 −3]. The edge is a valley away from the k-points at which time reversal makes them meet, so it has no linear coefficient. Of such points the band comes nearest to the edge at the zone-boundary point k = (0.5, 0, 0), 33 meV lower, near which its branches part by 2αk, with α of 0.07 eV Å roughly along [0 0 1] and next to nothing across it.", "Spins at the conduction edge: the band's two branches lie within 1 meV of each other. Near Γ they have no splitting that is linear in k, or one with a coefficient under 0.05 eV Å. The fit gives about 0.040, which is too small to be resolved here."]}, "run_times": {"this_property": ["r²SCAN single point, 2 runs (42 atoms): 11 s (80 k-points) and 16 s (24 k-points) on 16 vCPUs.", "r²SCAN single point with band energies, 3 runs (42 atoms, 24 k-points): from 10 s (bands at 35 k-points) to 39 s (bands at 103 k-points) on 16 vCPUs, summing to 63 s.", "r²SCAN+SOC single point with band energies (42 atoms, 24 k-points, with a search for the band edges over many further k-points): 4.4 min on 16 vCPUs (Intel Xeon).", "Together these used 94 vCPU-minutes."]}}